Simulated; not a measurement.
{"formula": "RbMgTiF6", "space_group": "Imma", "property": "electric field gradients and quadrupole couplings", "method": {"name": "r²SCAN+U (U = 1.4 eV on Ti)", "program": "dft", "known_error": "In our tests on 74 crystals, none a known magnet or with a U, 83 quadrupole couplings lay typically 10% from the measured ones, but small ones can be far off, and in four salts with nearly degenerate d orbitals Fe's Mössbauer splittings were mostly 1.6 to 3 times too large."}, "notes": ["The gradients are for atoms at rest. Vzz is the tensor's principal value of largest size. A coupling is the size of eQVzz/h, for the isotope's tabulated quadrupole moment Q (Stone, IAEA, INDC(NDS)-0833, 2021). A site's number counts its element's sites in the structure's order.", "The gradients are those of the magnetic state, whose order, uneven filling of the orbitals or slight distortion can give a site a gradient or an asymmetry that the structure's symmetry forbids. Where it makes a site's atoms differ, the largest is given. An NQR line leaves out the hyperfine field of that order, which would split it.", "The remaining notes are on the crystal's structure and ground state.", "In our tests on five chlorides and bromides, the gap in r²SCAN with a U was up to 1.5 eV too narrow. We have tested no fluoride, whose gap may be several eV too narrow.", "r²SCAN+U can choose the wrong magnetic order, or give one to a crystal that really has none.", "A U can give moments to a compound with one d electron that really has none, as it does the metal SrVO₃, and VO₂, whose ions really pair."], "caution": "Some of these results are doubtful; see the notes after them.", "structure": {"cell": {"a": 7.286, "b": 7.382, "c": 10.301}, "sites": [["Rb", "4e", 0, 0.25, 0.5968], ["Mg", "4c", 0.25, 0.25, 0.25], ["Ti", "4a", 0, 0, 0], ["F", "4e", 0, 0.25, 0.3123], ["F", "4e", 0, 0.25, 0.9204], ["F", "16j", 0.1994, 0.0571, 0.1198]], "relaxed_in": "r²SCAN+U (U = 1.4 eV on Ti)", "starting_structure": "a calculated one from the Alexandria database"}, "values": {"sites": {"Rb": {"Vzz_1e21_V_per_m2": -1.27, "asymmetry": 0.28, "isotope": "87Rb", "quadrupole_coupling_size_MHz": 4.1, "highest_NQR_line_MHz": 2.08}, "Mg": {"Vzz_1e21_V_per_m2": -1.43, "asymmetry": 0.15, "isotope": "25Mg", "quadrupole_coupling_size_MHz": 6.86, "highest_NQR_line_MHz": 2.05}, "Ti": {"Vzz_1e21_V_per_m2": 6.31, "asymmetry": 0.83, "Vzz_axis": "along a", "isotope": "49Ti", "quadrupole_coupling_size_MHz": 37.7, "highest_NQR_line_MHz": 7.48}, "F1": {"Vzz_1e21_V_per_m2": 3.21, "asymmetry": 0.64}, "F2": {"Vzz_1e21_V_per_m2": 5.45, "asymmetry": 0.0}, "F3": {"Vzz_1e21_V_per_m2": 4.49, "asymmetry": 0.37}}}, "ground_state": {"method": "r²SCAN+U", "program": "dft", "energy_above_hull_meV_per_atom": 13, "magnetic_order": "ferromagnetic", "kind_of_order_is_decided_in_this_method": false}, "notes_on_the_results": {"notes": ["Where the asymmetry is near 1, Vzz's sign and axis say little.", "The remaining notes are on the crystal's structure and ground state.", "The magnetic order is undecided, since the lowest states are too close to rank with confidence.", "The electrons with a U may settle in several states, and this is the lowest that a search found in this cell."]}, "run_times": {"this_property": ["r²SCAN+U single point with electric field gradients (18 atoms, 144 k-points, spin-polarised): 27 s on 16 vCPUs (Intel Xeon)."]}}